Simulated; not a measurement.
{"formula": "Rb2EuP4O12", "space_group": "I-4", "property": "electric field gradients and quadrupole couplings", "method": {"name": "r²SCAN", "program": "dft", "known_error": "In our tests on 74 crystals, none a known magnet or with a U, 83 quadrupole couplings lay typically 10% from the measured ones, but small ones can be far off, and in four salts with nearly degenerate d orbitals Fe's Mössbauer splittings were mostly 1.6 to 3 times too large."}, "notes": ["The gradients are for atoms at rest. Vzz is the tensor's principal value of largest size. A coupling is the size of eQVzz/h, for the isotope's tabulated quadrupole moment Q (Stone, IAEA, INDC(NDS)-0833, 2021). A site's number counts its element's sites in the structure's order.", "Spin–orbit coupling is left out, which can move the gradients at and beside Eu. In our tests it moved some heavy elements' by next to nothing, and Bi's in Bi₂Se₃ by over half.", "We haven't compared a gradient at Eu with measurement, so the known error doesn't cover it.", "The gradients are those of the magnetic state, whose order, uneven filling of the orbitals or slight distortion can give a site a gradient or an asymmetry that the structure's symmetry forbids. Where it makes a site's atoms differ, the largest is given. An NQR line leaves out the hyperfine field of that order, which would split it.", "The remaining notes are on the crystal's structure and ground state.", "r²SCAN can make the volume of a compound of divalent Eu 5% too small.", "r²SCAN puts europium's filled 4f states too high, so the real gap may be much wider than r²SCAN's.", "r²SCAN can choose the wrong magnetic order, or give one to a crystal that really has none."], "caution": "The crystal's structure or ground state is in some doubt; see the notes after the results.", "values": {"sites": {"Rb": {"Vzz_1e21_V_per_m2": -5.14, "asymmetry": 0.27, "Vzz_axis": "at right angles to c", "isotope": "87Rb", "quadrupole_coupling_size_MHz": 16.6, "highest_NQR_line_MHz": 8.4}, "Eu": {"Vzz_1e21_V_per_m2": -2.47, "asymmetry": 0.0, "isotope": "151Eu", "quadrupole_coupling_size_MHz": 53.9, "highest_NQR_line_MHz": 16.2}, "P": {"Vzz_1e21_V_per_m2": -8.19, "asymmetry": 0.59}, "O1": {"Vzz_1e21_V_per_m2": 12.8, "asymmetry": 0.45, "isotope": "17O", "quadrupole_coupling_size_MHz": 7.9, "highest_NQR_line_MHz": 2.28}, "O2": {"Vzz_1e21_V_per_m2": 7.79, "asymmetry": 0.14, "isotope": "17O", "quadrupole_coupling_size_MHz": 4.82, "highest_NQR_line_MHz": 1.44}, "O3": {"Vzz_1e21_V_per_m2": 8.13, "asymmetry": 0.08, "isotope": "17O", "quadrupole_coupling_size_MHz": 5.03, "highest_NQR_line_MHz": 1.51}}}, "structure": {"cell": {"a": 7.593, "c": 10.288}, "sites": [["Rb", "4e", 0, 0, 0.1729], ["Eu", "2c", 0, 0.5, 0.25], ["P", "8g", 0.158, 0.2135, 0.5306], ["O", "8g", 0.0488, 0.8096, 0.5662], ["O", "8g", 0.1237, 0.6861, 0.0462], ["O", "8g", 0.1853, 0.7474, 0.3442]], "relaxed_in": "r²SCAN", "starting_structure": "a guess, made by putting other elements into another crystal's structure, and relaxing or resizing it with learned potentials"}, "ground_state": {"method": "r²SCAN", "program": "dft", "energy_above_hull_meV_per_atom": 5, "magnetic_order": "ferromagnetic", "kind_of_order_is_decided_in_this_method": false}, "notes_on_the_results": {"notes": ["The remaining notes are on the crystal's structure and ground state.", "The magnetic order is undecided, since the lowest states are too close to rank with confidence. The spins lie 7.4 Å or more apart and hardly couple, so they would be paramagnetic at all but the lowest temperatures."]}, "run_times": {"this_property": ["r²SCAN single point with electric field gradients (19 atoms, 128 k-points, spin-polarised): 39 s on 16 vCPUs (Intel Xeon)."]}}